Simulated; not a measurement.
{"step": "SiFCH3* → SiCH3* + F*", "face": "NiSi₂(111)", "about": "Part of a network of reactions for the thermal atomic layer deposition of NiSi2 on itself. The slab was cut from the crystal at rev-vdW-DF2's lattice (a = 5.437 Å), and is 10.9 Å thick, with its lowest 50% of atoms held and Si outermost. In rev-vdW-DF2 it had the lowest surface energy of 18 endings of 9 low-index faces that aren't polar, each in its smallest cell, at chemical potentials midway between those of the film's equilibria with its two neighbouring solids. In rev-vdW-DF2's tests of this slab with Cl, CO and an adatom, a finer k-mesh than the energies' moved an energy of adsorption by up to 0.02 eV (2.5%), a wider cell (where the site was the same) by 0.009 eV (1.1%), and more held layers by 0.01 eV (1.2%), where the percentages are of those energies' mean size.", "method": "Plane-wave PAW DFT in our DFT code. rev-vdW-DF2 made the structures and vibrations, from starts that learned potentials proposed, and r²SCAN+rVV10, optB88-vdW and RPBE are single points on those structures. optB88-vdW is close kin to rev-vdW-DF2, so their agreement shows little, and RPBE has no dispersion, so it binds large fragments too weakly. A star marks what is adsorbed. Each fragment is alone in its cell on a clean face, where a film that grows is crowded and rough. Energies are electronic, with no zero-point energy unless they say so. The slab is Ni36Si72, with its lowest 54 atoms held, in a cell of 1.15 nm² by 27.5 Å, with a dipole correction. Its k-mesh is 2×2 shifted for structures and 3×3 shifted for energies, which are extrapolated from a Gaussian smearing of 0.2 eV. Each energy had a search for lower electronic states. rev-vdW-DF2's also tested for a magnet, and the other methods have spin only where it found one. Wavenumbers are with the slab held still, so by the reduced mass the stretch of a bond to one of its atoms is too low, by up to about half where that atom is much the lighter. Reactants and products are each at their lowest found, and apart, from runs that aren't among those timed here. Atoms count as bonded within 1.22 times the sum of their covalent radii plus 0.1 Å, and hollows of different stacking aren't told apart.", "search": "The learned potential PET-MAD began 18 scans and 40 guesses with the bonds half made, and refined the lowest, which it also tried at 24 other places. Another learned potential climbed from 32 copies of the lowest tops. DFT tried 1 of the lowest paths, and a lower one may exist. Moves between sites and conformers are taken to be faster than the step. One calculator jumped between all these structures, which is the likely cause of any warning on its trajectory's energy.", "known_errors": ["Against 15 barriers of small molecules on Ru, Rh, Ir and NiAl, derived from measurements (three are those of functionals that match molecular beams, one of them RPBE), the mean absolute error was 0.41 eV (46% of the mean size) in rev-vdW-DF2, 0.50 (55%) in r²SCAN+rVV10, 0.35 (39%) in optB88-vdW and 0.16 (18%) in RPBE. On average rev-vdW-DF2 put the 7 from the gas 0.56 eV (77%) too low, the 5 splittings on the surface 0.29 eV (31%) too low and the 3 recombinations 0.28 eV (22%) too high. In rev-vdW-DF2, 29 differences between them of over 0.2 eV (0.87 on average) were 58% off, and 86% had the right sign. So rev-vdW-DF2 missed our pass mark (0.2 eV and 25%, with differences under 50% off and 85% right in sign). RPBE met it. Trends between faces are barely tested. No measured case had a halogen, a precursor or a large ligand, or was on Mo or a silicide.", "A random 162 steps were searched again on PET-MAD alone, about three times as hard and from another seed. In rev-vdW-DF2 its top was over 0.1 eV lower (about 14% of a typical barrier) in 24, and that much higher in 11. Only 10 of the lower ones were converged saddles that lead to the products, and those were at most 0.5 eV lower.", "As a test of the program alone, VASP made r²SCAN+rVV10 single points on the same structures for 1099 steps of smaller fragments without spin. Its barriers differed from our DFT code's by a mean 0.004 eV (0.6% of their mean size), and by at most 0.03."], "outcome": "The top is a saddle that was converged on DFT's forces, with a negative curvature along its mode. DFT relaxations from its two sides gave the structures before and after it. Those could stop at 0.05 eV/Å, so either may be a shelf and no true minimum.", "top_above_the_reactants_eV": {"rev-vdW-DF2": 0.51, "r²SCAN+rVV10": 0.49, "optB88-vdW": 0.55, "RPBE": 0.56, "range": "0.07 eV, 13% of their mean size (0.06 eV without RPBE)"}, "reaction_energy_eV": {"rev-vdW-DF2": -0.24, "r²SCAN+rVV10": -0.32, "optB88-vdW": -0.22, "RPBE": -0.32, "range": "0.10 eV, 36% of their mean size (0.10 eV without RPBE)", "signs": "agree"}, "rates": {"about": "By transition-state theory, at kT/h over the highest in free energy of the top and the two sides, with no tunnelling, diffusion or count of equivalent paths. Where two fragments meet, a constant is per site, and is to be multiplied by both coverages. The adsorbate's atoms vibrate harmonically on a rigid slab, with imaginary modes and those under 50 cm⁻¹ raised to that, which understates the entropy of what is loosely bound.", "°C": [200, 300, 400], "forward": {"rev-vdW-DF2_zero_point_change_to_the_top_eV": -0.03, "rev-vdW-DF2_prefactor_over_the_top_at_300_°C_per_s": "1.6e+12", "log10_rate_constant_per_s": {"rev-vdW-DF2": [7.0, 8.0, 8.6], "r²SCAN+rVV10": [7.3, 8.2, 8.8], "optB88-vdW": [6.6, 7.6, 8.3], "RPBE": [6.5, 7.5, 8.2], "range": [0.8, 0.7, 0.6], "range_without_RPBE": [0.7, 0.6, 0.5]}}, "backward": {"rev-vdW-DF2_zero_point_change_to_the_top_eV": -0.01, "rev-vdW-DF2_prefactor_over_the_top_at_300_°C_per_s": "1.6e+12", "log10_rate_constant_per_s": {"rev-vdW-DF2": [4.3, 5.7, 6.7], "r²SCAN+rVV10": [3.8, 5.2, 6.3], "optB88-vdW": [4.1, 5.5, 6.5], "RPBE": [3.0, 4.6, 5.7], "range": [1.3, 1.1, 1.0], "range_without_RPBE": [0.5, 0.5, 0.4]}}}, "in_rev-vdW-DF2": {"apart": {"SiFCH3*": "Si to 1 Ni and 2 Si", "SiCH3*": "Si to 1 Ni and 3 Si", "F*": "F to 1 Si"}, "along_the_path": {"before": {"eV_against_the_top_on_the_structures_mesh": -0.49, "parting_Si5–F6_Å": 1.63, "bonded": "Si to 1 Ni and 2 Si"}, "top": {"eV_against_the_top_on_the_structures_mesh": 0.0, "parting_Si5–F6_Å": 1.99, "bonded": "Si to 1 Ni and 2 Si; F to 1 Si"}, "after": {"eV_against_the_top_on_the_structures_mesh": -0.57, "parting_Si5–F6_Å": 3.31, "bonded": "Si to 1 Ni and 2 Si; F to 1 Si"}}, "at_the_top": {"bonds_to_the_slab_Å": {"Si5–Ni(s)": [2.37], "Si5–Si(s)": [2.4, 2.4], "F6–Si(s)": [1.83]}, "own_bonds_Å": {"C1–H2": 1.1, "C1–H3": 1.1, "C1–H4": 1.1, "C1–Si5": 1.88, "Si5–F6": 1.99}, "bader_charge_e": -0.3, "bader_charges_e": {"C1": -0.7, "H2": 0.04, "H3": 0.04, "H4": 0.04, "Si5": 1.19, "F6": -0.89}, "work_function_eV": {"clean": 4.74, "with_it": 4.33}, "d_band_centre_of_the_bonded_atoms_when_clean_eV": -2.67, "largest_move_of_a_slab_atom_Å": 0.19, "wavenumbers_cm-1": "140i 95 123 143 161 167 257 261 396 689 749 766 1219 1392 1395 2945 3032 3034", "structure_Å": "C1 0.00 0.00 3.28; H2 -0.05 -1.01 3.71; H3 -0.93 0.54 3.50; H4 0.85 0.55 3.71; Si5 0.19 -0.11 1.41; F6 1.90 -1.10 1.65; Ni(s) 0.59 -0.34 -0.91; Si(s) 0.50 1.89 0.11; Si(s) -1.38 -1.38 0.11; Si(s) 2.46 -1.42 -0.06"}}, "run_times": ["a search for a fragment's poses with the learned potential PET-MAD (114 atoms): 691 s on 16 vCPUs (Intel Xeon).", "a search for a step's saddles with the learned potential PET-MAD (114 atoms): 709 s on 16 vCPUs (AMD EPYC).", "rev-vdW-DF2 search for a saddle and its ends in our DFT code, with the learned potential PET-MAD choosing the steps (114 atoms): 828 s on 16 vCPUs (Intel Xeon).", "rev-vdW-DF2 relaxation of a slab in our DFT code (108 atoms): 33 s on 16 vCPUs (AMD EPYC).", "rev-vdW-DF2 single point on a slab in our DFT code, with a search for lower electronic states, 3 runs (108 to 114 atoms): 26 to 887 s each on 16 vCPUs (AMD EPYC, Intel Xeon).", "r²SCAN+rVV10 single point on a slab in our DFT code, with a search for lower electronic states, 2 runs (108 to 114 atoms): 128 to 177 s each on 16 vCPUs (AMD EPYC).", "optB88-vdW single point on a slab in our DFT code, with a search for lower electronic states, 2 runs (108 to 114 atoms): 47 to 92 s each on 16 vCPUs (AMD EPYC, Intel Xeon).", "RPBE single point on a slab in our DFT code, with a search for lower electronic states, 2 runs (108 to 114 atoms): 45 to 47 s each on 16 vCPUs (AMD EPYC).", "searches for saddles and their ends with a learned potential, and not DFT (114 atoms): 7 s on one shared H100.", "rev-vdW-DF2 force constants of an adsorbate by finite differences in our DFT code (114 atoms): 565 s on 16 vCPUs (AMD EPYC)."]}